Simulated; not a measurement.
{"formula": "MoTeS", "space_group": "R3m", "property": "band gap under pressure", "method": {"name": "r²SCAN+rVV10, from cells of slightly less and more volume with the shape and atoms relaxed, at 0 K", "program": "dft", "known_error": "In our tests of r²SCAN on nine mostly stiff crystals without moments, the gap's dE/d ln V was on average 1.0 eV from the measured one and its dE/dP 7 meV per GPa, though a soft crystal's error per GPa can be many times that."}, "notes": ["Its molecules, chains or layers are only weakly bound to one another, so the modulus, and any slope per GPa, is rough.", "The slopes leave out spin–orbit coupling, which can change them.", "The remaining notes are on the crystal's structure and ground state.", "Without spin–orbit coupling, a narrow gap in r²SCAN+rVV10 of a compound of Sb, Te, Hg or Tl can be too wide as well as too narrow."], "caution": "Some of these results are doubtful; see the notes after them.", "values": {"gap_slope_with_pressure_meV_per_GPa": -66.3, "gap_slope_with_log_volume_eV": 2.75, "least_direct_gap_slope_with_log_volume_eV": -0.73, "hydrostatic_bulk_modulus_GPa": 41.4}, "structure": {"cell": {"a": 3.356, "c": 19.789}, "sites": [["Mo", "3a", 0, 0, 0], ["Te", "3a", 0, 0, 0.2377], ["S", "3a", 0, 0, 0.4073]], "relaxed_in": "r²SCAN+rVV10", "starting_structure": "a calculated one from the Open Quantum Materials Database"}, "ground_state": {"method": "r²SCAN+rVV10", "program": "dft", "energy_above_hull_meV_per_atom": 59, "band_gap_eV": 0.6, "band_gap_with_spin_orbit_eV": 0.58, "magnetic_order": "none"}, "notes_on_the_results": {"notes": ["With 2% less and more volume (steps of 0.02 in ln V), and the shape and atoms relaxed, the pressure changes by +0.93 and −0.73 GPa, which is a bulk modulus of 41.4 GPa. Each 1% of volume changes a by 0.13% and c by 0.73%.", "The r²SCAN+rVV10 gap changes by −57 meV when squeezed and by +53 meV when stretched, so dE/d ln V is 2.75 eV and dE/dP is −66.3 meV per GPa.", "The least direct gap changes by +13 meV when squeezed and by −16 meV when stretched, so its dE/d ln V is −0.73 eV and its dE/dP is 17.7 meV per GPa.", "A slope of under 1 eV in the volume is within the method's error, so even its sign is unsure."]}, "run_times": {"this_property": ["r²SCAN+rVV10 relaxation in a fixed cell, 7 runs (3 atoms, 722 k-points): from 9 s (1 step) to 29 s (5 steps) on 4 vCPUs (Intel Xeon), summing to 2.0 min.", "r²SCAN+rVV10 single point with band energies, 3 runs (3 atoms, 432 k-points, bands at 59 k-points): 11 to 12 s each on 4 vCPUs (Intel Xeon), summing to 35 s.", "Together these used 10 vCPU-minutes."]}}